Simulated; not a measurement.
{"material": "amorphous W₄₆Ta₂₉N₁₅Co₁₀", "nominal_atomic_percent": {"Co": 10.0, "N": 15.0, "Ta": 29.0, "W": 46.0}, "how_its_cells_were_made": "The learned potential PET-OMat-S 1.0 cooled 6 melts of about 100 atoms (starting temperature 4500 K) at 98 to 99 K/ps, with its pressure corrected to DFT's, to 45% of their starting temperature, and then to 300 K in a few ps. VASP, in r²SCAN at one k-point, with collinear spin from a ferromagnetic start, then relaxed each glass's atoms and volume at 0 K. Springs keep nitrogen atoms from pairing while a cell is hot, so a real melt might lose that nitrogen as gas. So fast a quench leaves more disorder than a real glass has, and the composition may really crystallise or unmix.", "cell": "Number 3 of 5. One cell's values scatter about the glass's.", "atoms_in_the_cell": {"Co": 10, "N": 15, "Ta": 29, "W": 46}, "structure": {"method": "A learned potential's quench, relaxed in r²SCAN by VASP.", "cubic_cell_side_angstrom": 11.445, "positions_angstrom": {"Co": [[7.86, 3.07, 1.73], [11.06, 2.81, 10.13], [7.28, 4.9, 8.8], [7.88, 8.66, 0.85], [5.8, 8.85, 5.25], [1.79, 5.69, 0.16], [7.66, 3.29, 4.22], [3.87, 7.2, 7.63], [6.22, 1.81, 3.09], [2.08, 7.11, 9.69]], "N": [[5.63, 0.14, 3.71], [2.41, 1.12, 7.66], [2.94, 0.75, 2.13], [5.3, 3.01, 7.37], [2.27, 8.7, 3.42], [6.63, 9.44, 8.09], [3.35, 6.51, 4.36], [1.26, 2.3, 10.84], [3.52, 7.38, 1.5], [4.44, 9.93, 9.91], [1.7, 2.01, 4.1], [10.61, 11.28, 3.46], [8.45, 6.04, 0.36], [8.71, 11.44, 1.72], [0.52, 7.11, 10.88]], "Ta": [[8.7, 9.2, 7.78], [7.05, 0.05, 8.46], [10.43, 10.09, 1.57], [9.65, 4.34, 0.2], [4.27, 8.9, 2.77], [7.66, 4.99, 6.02], [3.43, 2.66, 2.95], [8.24, 5.82, 2.51], [9.66, 1.48, 0.69], [0.8, 1.19, 2.41], [9.83, 3.14, 5.67], [9.43, 3.57, 8.46], [6.93, 0.62, 5.29], [11.09, 8.62, 6.11], [1.44, 7.87, 1.66], [3.65, 8.38, 11.02], [4.56, 1.09, 7.37], [2.15, 10.54, 1.15], [3.11, 8.52, 5.44], [5.36, 6.32, 4.59], [6.37, 9.03, 10.13], [0.09, 5.27, 9.7], [2.64, 11.01, 9.33], [9.41, 0.44, 6.67], [2.3, 2.52, 9.15], [1.27, 6.88, 4.31], [0.77, 9.97, 3.97], [2.94, 5.08, 8.69], [3.05, 1.64, 0.22]], "W": [[0.26, 1.51, 7.73], [10.9, 7.82, 9.04], [9.43, 0.8, 9.39], [5.25, 6.34, 9.8], [5.1, 0.37, 10.28], [0.6, 4.01, 7.11], [7.26, 2.49, 7.3], [10.3, 5.73, 4.93], [1.92, 10.94, 6.46], [0.78, 9.23, 10.73], [5.24, 5.01, 7.26], [3.0, 4.96, 5.69], [5.67, 2.37, 0.75], [1.96, 8.84, 8.02], [6.93, 8.06, 3.11], [8.29, 7.55, 5.33], [11.41, 1.08, 4.93], [7.21, 10.59, 2.79], [8.95, 1.24, 3.43], [2.96, 5.41, 2.51], [1.12, 6.55, 7.15], [5.76, 4.3, 2.68], [9.26, 10.03, 4.59], [1.0, 3.53, 0.95], [6.78, 4.85, 11.41], [0.38, 0.45, 10.89], [11.38, 5.66, 2.2], [0.96, 3.95, 4.09], [7.63, 2.5, 10.37], [10.1, 3.51, 2.87], [10.15, 7.32, 0.42], [6.63, 7.38, 7.5], [11.25, 10.46, 8.48], [5.14, 3.22, 9.44], [9.33, 9.74, 10.45], [10.15, 7.86, 3.24], [4.88, 11.4, 1.84], [3.91, 4.33, 0.25], [9.54, 6.24, 7.55], [4.29, 11.03, 5.16], [7.37, 11.32, 0.07], [4.66, 9.8, 7.62], [2.51, 2.27, 5.84], [5.38, 6.67, 1.29], [8.28, 6.94, 9.88], [5.15, 3.1, 5.24]]}}, "density": {"method": "The volume that VASP's r²SCAN gave after the learned potential's quench.", "known_error": "Against 31 measured amorphous metals it was 3% high on average, and its root-mean-square error in a change was 9%.", "g_per_cm3": 16.1}}